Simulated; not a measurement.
{"capacitor": "A film of polar (Pca2₁) Hf₀.₅Zr₀.₅O₂ (001), 10 cation planes thick, at the polar bulk's lattice, between Si-ended CoSi₂(001) electrodes", "model": "It's a periodic stack at 0 K, which starts as one domain with abrupt, coherent interfaces, though the search may move their outermost anions. One slab of the electrode joins the film's top to the next image's bottom, which shorts the capacitor. The cell's area is 26.4 Å², each plane has 2 of the film's cations, and the electrodes are strained onto it. The alloy is one ordered arrangement, with the same composition in every layer, so its gap can differ from a random alloy's. Unless a change is named, the film starts stoichiometric, with each face ending in half of a plane of O, one for each outermost cation. Polarisation is counted from the cubic fluorite's, with every O kept between its two planes of cations.", "method": "Plane-wave PAW DFT in VASP 6.6.1 at 520 eV, with 6 irreducible k-points, Gaussian smearing of 0.15 eV and no spin. For each face the learned potential PET-MAD proposed structures, from a basin-hopping search of the registry and the outermost atoms' places, at one orientation of the electrode. Where it found several low ones, they were ranked by three DFT steps each, in a film of 6 cation planes whose middle was held as in the bulk. The whole stack's atoms and its third cell vector were then relaxed in r²SCAN+rVV10, with PET-MAD proposing the steps. Every other method is a single point on that structure. A barrier is the distance from the Fermi level to the film's band edge, extrapolated to its outermost cations along the straight line of the electrostatic potential at its middle's atoms, whose slope is the field. In a polar (001) fluorite that line is fitted with a tail from each face, which falls to 31% a plane, so its field is the one that the middle would have without the faces' distortions. r²SCAN+rVV10's edges are those of a crystal that repeats the film's middle, on a Γ-centred mesh and without spin–orbit coupling. Each other method's edges are those, moved by its difference from r²SCAN+rVV10 in the bulk. r²SCAN+rVV10, PBEsol, LDA and RPBE, whose gaps are too small, are each self-consistent in the whole stack, as is TASK, whose gap is wider. The values with HSE06's edges keep r²SCAN+rVV10's potential and Fermi level in the stack. The polarisation is the Berry phase of the crystal that repeats the middle, and the displacement field adds the electrons' response to the film's field, by PBEsol's optical permittivity. A layer's offset is null where it lacks a fifth or more of the bulk's anions. A contact is a pair within 1.2 times the sum of its covalent radii, and isn't a bond where anions lie between two metals.", "known_errors": "These ideal interfaces miss our marks against measured ones, which are rough, oxidised and full of defects. Our 52 barriers with HSE06's edges are a mean of 0.6 eV (28%) off, counting three that we couldn't calculate as wholly wrong, and their changes between electrodes 0.47 eV (94%), with 71% of signs right. In GaN the Fermi level always came out too near the valence band, by up to 1.2 eV. In our own tests, HSE06 in the whole stack differed from its edges alone by a mean of 0.15 eV, and by up to 0.7 (25%). An electrode twice as thick moved two stacks' barriers by up to 0.07 eV (3%), and Quantum ESPRESSO matched VASP's PBEsol barriers to a mean of 0.01 eV (under 1%). The barriers' changes on switching also miss our mark. Eight are a mean of 0.7 eV (130%) from measured ones, which is worse than guessing no change. SrRuO₃'s screening length on BaTiO₃ is 2.1 and 3.4 times two measured ones. An electrode twice as thick moved two stacks' changes by 0.05 eV (14 and 10%). Faces of nearly the same energy can have very different barriers, and the search can miss a lower one. Between HfO₂, Hf₀.₅Zr₀.₅O₂ and ZrO₂ on one electrode, beyond the usual shift between those films, 30% of the barriers differed by over 0.25 eV (14% of their mean), and the worst by 2.5 eV, which can reverse the change on switching. So such a difference may come from the face that was found, and not from the film or electrode.", "numerical_checks": "The relaxation took 5 DFT points, and left a largest force of 0.028 eV/Å. With the faces' tails fitted, r²SCAN+rVV10's voltage across the film, as the top's barrier less the bottom's, is 0.01 V, where a plain line gives -0.05. A single point with spin ended with no moment over 0.05 µB. A finer k-mesh moves PBEsol's barriers by up to 0.013 eV (0.3% of its gap), and the voltage across the film from 0.031 to 0.038 V (by 24%).", "doubts": ["The electrode is strained by up to 5.1%."], "the_film's_bulk": {"lattice": "stress-free", "atoms_in_its_cell": 12, "that_cell's_r²SCAN+rVV10_edges_A": [5.245, 5.035, 5.057], "angles_deg": [90.0, 90.0, 90.0], "gaps_eV": {"r²SCAN+rVV10": 4.59, "PBEsol": 4.03, "LDA": 3.97, "RPBE": 4.14, "TASK": 5.33, "HSE06": 5.75}, "the_polar_phase's_r²SCAN+rVV10_polarisation_across_the_film_uC_per_cm2": 54.7, "its_PBEsol_optical_permittivity": 5.22}, "the_electrodes": {"crystal": "fluorite-type CoSi₂", "face": "Si-ended CoSi₂(001)", "r²SCAN+rVV10_bulk_a_b_c_A": [5.307, 5.307, 5.307], "principal_strains_to_fit_the_film_percent": [-1.2, -5.1], "atomic_planes": 7, "atoms_in_its_first_plane": {"Si": 4}}, "on_switching": {"about": "The downward state is the upward one inverted. Each polarity has its own lowest interfaces, so these include any change in their bonding or registry, which a real electrode may not follow. The effective screening length is ε₀ times the barrier's change over the displacement field's, and is negative where that bonding outweighs the imperfect screening.", "either_electrode": {"electron_barrier_with_the_polarisation_pointing_away_less_towards_it_eV": {"r²SCAN+rVV10": -0.01, "PBEsol": -0.03, "LDA": -0.04, "RPBE": -0.02, "TASK": -0.05, "the_methods_agree_in_sign": "too close to tell", "PBEsol_on_a_finer_k-mesh": -0.04}, "r²SCAN+rVV10_effective_screening_length_A": -0.001}}, "polarised_upwards": {"outcome": "It stays polar, with 101% of the bulk's polarisation across its middle.", "between_the_outermost_cation_planes_A": 22.76, "barriers_at_the_bottom_and_top_eV": {"HSE06's edges on r²SCAN+rVV10's line-up": {"for_electrons": [1.96, 1.97], "for_holes": [3.78, 3.77]}, "r²SCAN+rVV10": {"for_electrons": [1.54, 1.55], "for_holes": [3.05, 3.04]}, "PBEsol": {"for_electrons": [1.27, 1.3], "for_holes": [2.75, 2.72]}, "LDA": {"for_electrons": [1.21, 1.25], "for_holes": [2.75, 2.71]}, "RPBE": {"for_electrons": [1.36, 1.38], "for_holes": [2.77, 2.75]}, "TASK": {"for_electrons": [1.87, 1.92], "for_holes": [3.45, 3.4]}, "PBEsol_on_a_finer_k-mesh": {"for_electrons": [1.26, 1.29], "for_holes": [2.76, 2.72]}}, "upward_field_in_the_film_MV_per_cm": {"r²SCAN+rVV10": 0.0, "PBEsol": 0.1, "LDA": 0.2, "RPBE": 0.1, "TASK": 0.2}, "r²SCAN+rVV10_in_the_middle": {"upward_polarisation_of_its_structure_at_no_field_uC_per_cm2": 55.0, "upward_displacement_field_uC_per_cm2": 55.0, "strain_across_the_film_percent": 0.0}, "r²SCAN+rVV10_cation_planes_from_the_bottom": {"height_A": [0.0, 2.52, 5.05, 7.58, 10.11, 12.64, 15.17, 17.69, 20.2, 22.76], "cations'_offset_above_their_layer's_anions_A": [null, 0.29, 0.29, 0.29, 0.29, 0.29, 0.29, 0.3, 0.28, null], "that_offset_in_the_bulk_A": [0.29, 0.29, 0.29, 0.29, 0.29, 0.29, 0.29, 0.29, 0.29, 0.29], "states_at_the_Fermi_level_per_eV_and_cation": [0.052, 0.0058, 0.00021, 1.3e-05, 1e-06, 1.8e-06, 2.7e-05, 0.00037, 0.0048, 0.14], "cations'_mean_Bader_charge_e": [2.59, 2.67, 2.67, 2.67, 2.67, 2.67, 2.67, 2.67, 2.66, 2.3]}, "r²SCAN+rVV10_interfaces": {"bottom": {"outermost_cations_to_the_electrode's_first_plane_A": 2.85, "that_plane's_buckling_A": 0.1, "outermost_non-metals'_heights_beyond_those_cations_A": {"O": [1.22, 1.22]}, "contacts_from_the_film_to_the_electrode": [{"pair": "O–Si", "per_nm2": 7.6, "shortest_and_mean_A": [1.68, 1.68]}, {"pair": "Zr–Si", "per_nm2": 7.6, "shortest_and_mean_A": [3.15, 3.25]}, {"pair": "Hf–Si", "per_nm2": 11.4, "shortest_and_mean_A": [3.2, 3.32]}], "Bader_charge_of_the_electrode's_nearer_half_e_per_nm2": 4.2, "outermost_non-metals'_mean_Bader_charges_e": {"O": -1.5}, "search": "Of 192 structures relaxed on PET-MAD, no other was distinct and low enough to try in DFT."}, "top": {"outermost_cations_to_the_electrode's_first_plane_A": 2.31, "that_plane's_buckling_A": 0.07, "outermost_non-metals'_heights_beyond_those_cations_A": {"O": [0.61, 0.62]}, "contacts_from_the_film_to_the_electrode": [{"pair": "O–Si", "per_nm2": 7.6, "shortest_and_mean_A": [1.73, 1.73]}, {"pair": "Hf–Si", "per_nm2": 15.1, "shortest_and_mean_A": [2.82, 2.96]}, {"pair": "Zr–Si", "per_nm2": 15.1, "shortest_and_mean_A": [2.82, 2.93]}], "Bader_charge_of_the_electrode's_nearer_half_e_per_nm2": 1.62, "outermost_non-metals'_mean_Bader_charges_e": {"O": -1.49}, "search": "PET-MAD relaxed 192 structures, and DFT tried 3. In J/m² over the chosen one they had 0.00, 0.24, 0.01 in r²SCAN+rVV10, roughly, and 0.00, 0.15, 0.22 on PET-MAD."}}, "r²SCAN+rVV10_structure": {"formula": "O40Zr10Hf10Si16Co6", "cell_A": [[0.002, 5.035, 0.0], [-5.245, 0.0, 0.0], [-2.504, -0.049, 36.101]], "atoms_x_y_z_A": "Si -3.80 3.84 -5.60; Si -1.18 3.84 -5.59; Si -1.17 1.31 -5.55; Si -3.79 1.33 -5.54; Co -5.12 2.61 -4.14; Co -2.50 0.03 -4.14; Si -1.28 3.74 -2.90; Si -3.92 3.95 -2.89; Si -3.63 1.45 -2.81; Si -1.00 1.19 -2.80; O -4.02 3.97 -1.22; O -1.40 3.70 -1.22; Zr -2.79 2.64 -0.01; Hf -0.17 4.94 0.01; O -1.90 0.93 0.67; O -4.53 1.62 0.68; O -3.87 4.00 1.26; O -1.23 3.60 1.26; Zr -2.45 4.99 2.52; Hf -5.07 2.63 2.52; O -3.31 1.66 3.20; O -0.68 0.93 3.22; O -4.03 4.01 3.78; O -1.38 3.61 3.78; Zr -2.78 2.63 5.05; Hf -0.16 4.97 5.05; O -1.93 0.91 5.72; O -4.56 1.64 5.75; O -3.86 4.00 6.31; O -1.21 3.60 6.31; Zr -2.45 4.98 7.58; Hf -5.07 2.64 7.58; O -3.30 1.67 8.25; O -0.68 0.94 8.28; O -4.02 4.01 8.84; O -1.37 3.61 8.84; Zr -2.78 2.63 10.11; Hf -0.16 4.97 10.11; O -1.93 0.91 10.78; O -4.55 1.64 10.81; O -3.86 4.00 11.37; O -1.21 3.60 11.37; Zr -2.45 4.98 12.64; Hf -5.07 2.64 12.64; O -3.30 1.67 13.31; O -0.68 0.93 13.33; O -4.02 4.01 13.90; O -1.37 3.60 13.90; Hf -0.17 4.97 15.16; Zr -2.79 2.62 15.17; O -1.94 0.90 15.83; O -4.56 1.65 15.85; O -3.86 4.00 16.43; O -1.22 3.59 16.43; Hf -5.07 2.64 17.69; Zr -2.44 4.97 17.70; O -3.29 1.68 18.33; O -0.66 0.91 18.36; O -4.01 4.01 18.97; O -1.36 3.59 18.97; Hf -0.17 4.99 20.20; Zr -2.79 2.60 20.21; O -1.94 0.88 20.82; O -4.57 1.66 20.86; O -3.88 4.02 21.53; O -1.24 3.58 21.53; Hf -5.00 2.74 22.75; Zr -2.39 4.85 22.78; O -0.99 1.23 23.38; O -3.63 1.36 23.38; Si -3.70 3.78 25.04; Si -1.04 3.78 25.04; Si -1.04 1.26 25.10; Si -3.63 1.24 25.11; Co -2.36 2.51 26.35; Co -4.99 0.04 26.36; Si -1.05 3.79 27.78; Si -3.68 3.79 27.78; Si -3.68 1.27 27.81; Si -1.05 1.27 27.81; Co -4.99 2.53 29.17; Co -2.37 0.02 29.17"}}, "run_times": ["r²SCAN+rVV10 relaxation of the film's bulk crystal in VASP (12 atoms): 974 s on 32 vCPUs (AMD EPYC).", "r²SCAN+rVV10, PBEsol, LDA, RPBE, TASK band edges of the film's bulk crystal in VASP (12 atoms): 110 s on 32 vCPUs (AMD EPYC).", "HSE06 band edges of the film's bulk crystal in VASP (12 atoms): 2,856 s on 32 vCPUs (AMD EPYC).", "r²SCAN+rVV10 Berry phases and PBEsol optical permittivity of the film's bulk crystal in VASP (12 atoms): 1,084 s on 32 vCPUs (AMD EPYC).", "r²SCAN+rVV10 relaxation of an electrode's bulk crystal in VASP (12 atoms): 708 s on 16 vCPUs (AMD EPYC).", "search for an interface's structure with the learned potential PET-MAD, 2 runs (46 atoms): 319 to 328 s each on 32 vCPUs (AMD EPYC).", "first relaxation of a capacitor with the learned potential PET-MAD, 4 runs (58 to 82 atoms): 21 to 22 s each on 8 vCPUs (AMD EPYC).", "r²SCAN+rVV10 relaxation of a capacitor in VASP, with steps from PET-MAD, 4 runs (58 to 82 atoms): 584 to 2,294 s each on 32 vCPUs (AMD EPYC, Intel Xeon).", "r²SCAN+rVV10 single point of a capacitor in VASP, with Bader charges by critic2 (82 atoms): 743 s on 32 vCPUs (Intel Xeon).", "PBEsol, LDA, RPBE single points of a capacitor in VASP (82 atoms): 626 s on 32 vCPUs (AMD EPYC).", "PBEsol single point of a capacitor in VASP (82 atoms): 508 s on 32 vCPUs (Intel Xeon).", "r²SCAN+rVV10 single point of a capacitor with spin in VASP (82 atoms): 1,389 s on 32 vCPUs (AMD EPYC).", "TASK single point of a capacitor in VASP (82 atoms): 566 s on 32 vCPUs (AMD EPYC).", "r²SCAN+rVV10 band edges and Berry phase of a crystal that repeats the film's middle in VASP (12 atoms): 117 s on 32 vCPUs (AMD EPYC)."]}